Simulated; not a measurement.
{"material": "amorphous Si₅₉Al₃₃Li₈ oxide", "family": "silicate glasses and oxynitrides", "design": {"base": "Si", "second": "Al", "second_percent": 33, "third": "Li", "third_percent": 8, "fourth": null, "fourth_percent": 0, "nitrogen": 0}, "nominal_atomic_percent": {"Al": 12.15, "Li": 2.95, "O": 63.17, "Si": 21.73}, "method": "One cell of this glass, which learned potentials quenched from the melt and DFT then relaxed. One cell's values scatter about the glass's. Springs kept the hot anions from pairing. So fast a quench leaves more disorder than a real glass has, and the composition may really crystallise or unmix. VASP then calculated the cells in r²SCAN+rVV10 at one k-point, without spin. A cell counts as relaxed if no force is over 0.15 eV/Å. A learned potential proposes how the ions follow a strain or a field, and directions in which it slides are pinned. That can leave one cell's modulus a fifth too high. The moduli are Voigt's averages, an upper bound. Neighbours are counted within 1.32 times the cation's usual distance to its three nearest anions, and their means are over the cations. The mean bond length averages each kind of bond's median. The formation energy is from the elements' crystals and molecules, whose runs had their own cutoff and k-meshes, with no correction. The electrons' responses are plain r²SCAN's. The spectrum is of independent electrons on a finer mesh, with the empty bands raised by HSE06's shift. Tauc's line is fitted where α is 30,000 to 200,000 per cm, and no gap is given where it ends well below the cells' lowest transitions. The index is at 633 nm, from ε∞ in a finite field, with that spectrum's dispersion.", "check_against_measurements": {"summary": "Against measurements on dense films and bulk glasses of oxides and oxynitrides, this method's mean error, and its root-mean-square error in a change, were: density 1% low and 5% (45 cases); Young's modulus 18% low and 21% (29 cases); index 1% high and 3% (34 cases); dielectric constant κ 3% low and 37% (76 cases); Tauc gap 13% low and 23% (31 cases, and 1 with no value). Over amorphous materials of all sorts, they were 1% high and 2% for 50 bond lengths, and 1% high and 13% for 53 coordination numbers. No formation energy or thermal conductivity was compared.", "properties": {"density": {"bar": "met", "least_change_taken_as_resolved": "12%"}, "Young's modulus": {"bar": "missed, with an error in a change of 21% (23% among films), against a bar of 11% and 64% for predicting no change", "least_change_taken_as_resolved": "26%"}, "refractive index": {"bar": "missed, with an error in a change of 4.1% among films, against a bar of 3.5% and 19% for predicting no change", "least_change_taken_as_resolved": "7%"}, "dielectric constant κ": {"bar": "missed, with an error in a change of 37% (45% among films), against a bar of 15% and 90% for predicting no change", "least_change_taken_as_resolved": "57%"}, "Tauc gap": {"bar": "missed, with an error in a change of 23%, against a bar of 9% and 39% for predicting no change", "least_change_taken_as_resolved": "26%"}, "mean bond length": {"bar": "missed, with an error in a change of 2.7% among films, against a bar of 2% and 22% for predicting no change", "least_change_taken_as_resolved": "4%"}, "mean coordination number": {"bar": "missed, with an error in a change of 13% (15% among films), against a bar of 10% and 69% for predicting no change", "least_change_taken_as_resolved": "17%"}}}, "atoms_in_the_cell": {"Al": 11, "Li": 3, "O": 62, "Si": 22}, "density_g_per_cm3": 2.124, "youngs_modulus_gpa": 59.524, "mean_coordination": 4.0, "mean_bond_length_angstrom": 1.698, "formation_energy_ev_per_atom": -2.968, "static_dielectric_constant": 4.413, "refractive_index": 1.459, "tauc_gap_ev": 6.789, "bulk_modulus_gpa": 35.534, "shear_modulus_gpa": 24.379, "electronic_dielectric_constant": 2.106, "hse06_gap_between_levels_at_gamma_ev": 6.3, "failures": [], "structure_from_the_learned_potential": {"cubic_cell_side_angstrom": 11.475, "positions_angstrom": {"Al": [[7.786, 0.363, 9.615], [3.002, 8.434, 4.736], [0.56, 3.879, 4.017], [0.409, 10.034, 11.425], [2.275, 0.897, 10.45], [7.679, 6.165, 1.417], [7.621, 7.054, 9.589], [3.43, 4.234, 3.459], [1.471, 4.455, 6.416], [5.357, 1.146, 5.897], [9.637, 3.963, 5.792]], "Li": [[3.309, 10.433, 1.191], [8.948, 10.959, 0.247], [0.055, 1.597, 5.951]], "O": [[8.801, 3.959, 7.266], [10.986, 10.986, 1.12], [1.335, 2.901, 7.17], [4.757, 4.919, 4.353], [6.062, 0.315, 4.64], [9.089, 4.957, 4.268], [11.162, 9.59, 3.348], [8.848, 9.809, 1.942], [6.788, 9.97, 0.422], [1.478, 2.251, 9.777], [0.338, 0.717, 7.78], [6.121, 10.913, 9.639], [1.861, 10.076, 7.67], [3.58, 7.913, 3.218], [5.672, 4.446, 6.869], [6.784, 1.164, 2.22], [10.833, 9.746, 8.329], [6.4, 8.203, 9.952], [1.16, 7.602, 2.315], [9.057, 7.869, 9.156], [4.334, 9.374, 10.987], [4.372, 5.979, 8.538], [5.451, 0.759, 7.526], [5.04, 1.689, 0.436], [4.432, 9.882, 8.075], [7.036, 6.137, 8.281], [0.979, 11.083, 10.029], [7.673, 0.975, 11.245], [3.639, 0.499, 9.486], [9.743, 0.339, 3.356], [5.959, 4.166, 9.56], [11.381, 4.895, 2.831], [1.316, 8.199, 4.874], [2.767, 5.451, 2.45], [1.978, 9.345, 0.197], [2.674, 7.665, 9.52], [3.527, 9.879, 5.555], [3.22, 7.847, 6.947], [8.582, 3.816, 9.877], [10.623, 2.814, 8.709], [10.544, 7.153, 3.963], [2.148, 4.091, 4.744], [8.245, 1.585, 8.503], [0.042, 2.252, 3.655], [6.995, 3.534, 4.756], [9.674, 2.23, 5.336], [9.35, 6.153, 1.81], [4.371, 0.197, 2.474], [1.95, 5.701, 7.536], [3.564, 2.763, 2.482], [4.632, 2.588, 5.454], [8.846, 2.812, 2.924], [10.726, 8.95, 10.814], [7.082, 4.915, 2.475], [11.322, 4.463, 5.625], [7.065, 7.734, 1.749], [7.464, 5.835, 11.089], [6.971, 3.353, 0.426], [3.266, 7.2, 0.637], [6.401, 10.015, 2.931], [8.844, 10.485, 9.834], [2.633, 0.832, 0.69]], "Si": [[4.814, 11.339, 8.669], [10.221, 10.546, 2.476], [3.034, 8.321, 10.984], [3.234, 9.488, 7.092], [2.7, 6.999, 2.168], [10.138, 5.828, 3.134], [5.912, 0.073, 3.081], [0.616, 2.245, 8.445], [9.93, 1.895, 3.761], [7.299, 9.282, 1.819], [7.219, 4.251, 10.586], [5.507, 3.946, 5.356], [3.846, 1.509, 1.553], [9.822, 9.206, 9.518], [6.646, 1.789, 0.705], [0.323, 8.116, 3.622], [3.005, 6.724, 8.175], [5.767, 5.19, 8.28], [0.61, 10.735, 8.432], [9.023, 3.01, 8.54], [7.883, 4.018, 3.491], [5.918, 9.512, 10.627]]}}, "structure_relaxed_by_dft": {"cubic_cell_side_angstrom": 11.464, "positions_angstrom": {"Al": [[7.769, 0.365, 9.578], [3.003, 8.38, 4.799], [0.569, 3.889, 3.995], [0.404, 10.038, 11.428], [2.251, 0.906, 10.452], [7.654, 6.152, 1.401], [7.615, 7.034, 9.586], [3.441, 4.237, 3.462], [1.464, 4.461, 6.399], [5.34, 1.146, 5.901], [9.629, 3.987, 5.778]], "Li": [[3.302, 10.429, 1.216], [8.903, 10.889, 0.223], [0.106, 1.623, 5.906]], "O": [[8.78, 3.979, 7.245], [10.995, 10.99, 1.144], [1.308, 2.902, 7.139], [4.76, 4.925, 4.366], [6.06, 0.328, 4.646], [9.07, 4.958, 4.248], [11.165, 9.594, 3.375], [8.855, 9.788, 1.956], [6.819, 9.964, 0.423], [1.466, 2.254, 9.754], [0.347, 0.706, 7.756], [6.107, 10.911, 9.642], [1.871, 10.057, 7.696], [3.575, 7.876, 3.269], [5.687, 4.399, 6.869], [6.795, 1.154, 2.216], [10.835, 9.711, 8.321], [6.416, 8.206, 9.937], [1.16, 7.606, 2.325], [9.064, 7.828, 9.164], [4.348, 9.369, 10.994], [4.383, 5.977, 8.497], [5.414, 0.776, 7.534], [5.047, 1.674, 0.429], [4.441, 9.869, 8.075], [7.036, 6.118, 8.277], [0.955, 11.084, 10.027], [7.672, 0.967, 11.213], [3.615, 0.475, 9.504], [9.727, 0.344, 3.366], [5.945, 4.148, 9.554], [11.366, 4.903, 2.819], [1.309, 8.157, 4.899], [2.761, 5.437, 2.447], [1.977, 9.351, 0.179], [2.7, 7.664, 9.506], [3.501, 9.88, 5.55], [3.23, 7.841, 6.913], [8.572, 3.816, 9.857], [10.591, 2.789, 8.681], [10.515, 7.156, 3.944], [2.152, 4.1, 4.737], [8.196, 1.599, 8.469], [0.05, 2.258, 3.652], [6.983, 3.508, 4.739], [9.667, 2.258, 5.323], [9.324, 6.144, 1.79], [4.377, 0.197, 2.47], [1.953, 5.698, 7.519], [3.594, 2.77, 2.488], [4.606, 2.579, 5.438], [8.842, 2.814, 2.904], [10.677, 8.982, 10.832], [7.058, 4.903, 2.462], [11.311, 4.478, 5.6], [7.058, 7.722, 1.742], [7.447, 5.827, 11.071], [6.977, 3.342, 0.427], [3.27, 7.214, 0.66], [6.399, 10.003, 2.935], [8.81, 10.465, 9.772], [2.628, 0.845, 0.697]], "Si": [[4.797, 11.33, 8.68], [10.22, 10.54, 2.492], [3.043, 8.32, 10.979], [3.239, 9.489, 7.091], [2.7, 6.994, 2.189], [10.117, 5.829, 3.116], [5.914, 0.073, 3.086], [0.603, 2.239, 8.422], [9.922, 1.9, 3.751], [7.303, 9.269, 1.831], [7.209, 4.241, 10.575], [5.504, 3.928, 5.35], [3.854, 1.513, 1.552], [9.804, 9.187, 9.502], [6.655, 1.775, 0.7], [0.322, 8.113, 3.639], [3.012, 6.721, 8.158], [5.768, 5.168, 8.267], [0.607, 10.72, 8.431], [8.996, 3.014, 8.51], [7.868, 4.009, 3.476], [5.929, 9.51, 10.625]]}}, "run_times": ["melt and quench on the learned potential PET-MAD-S 1.6 (with VASP's single points, to correct its pressure), 6 runs (98 to 103 atoms): 2,687 to 7,075 s each on 4 vCPUs (AMD EPYC, Intel Xeon).", "r²SCAN+rVV10 relaxation in VASP, 6 runs (98 to 103 atoms): 231 to 521 s each on 16 vCPUs (AMD EPYC, Intel Xeon).", "r²SCAN response to a field in VASP, 4 runs (98 to 103 atoms): 579 to 1,379 s each on 16 vCPUs (AMD EPYC, Intel Xeon).", "r²SCAN response to a field in VASP (again, by damped steps, as the Born charges had missed their sum rule), 3 runs (98 to 103 atoms): 840 to 1,505 s each on 16 vCPUs (AMD EPYC, Intel Xeon).", "r²SCAN+rVV10 force constants in VASP, 4 runs (98 to 103 atoms): 366 to 596 s each on 16 vCPUs (AMD EPYC, Intel Xeon).", "r²SCAN+rVV10 elastic constants in VASP, 6 runs (98 to 103 atoms): 586 to 974 s each on 16 vCPUs (AMD EPYC, Intel Xeon).", "HSE06 levels in VASP, 4 runs (98 to 103 atoms): 130 to 184 s each on 16 vCPUs (AMD EPYC, Intel Xeon).", "r²SCAN optical spectrum in VASP, 4 runs (98 to 103 atoms): 322 to 573 s each on 16 vCPUs (AMD EPYC, Intel Xeon)."]}